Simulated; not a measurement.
{"formula": "TiPdAg2", "space_group": "P4mm", "property": "magnetic ground state among collinear orders", "method": {"name": "r²SCAN", "program": "dft", "known_error": "On metals with no moment on V to Ni or in an f shell in our tests, it told rightly whether a magnet has a net moment or is an antiferromagnet in 4 of 7, gave moments to 7 of 18 that have no magnetic order, and made weak magnets' moments several times too large. Its competing phases and elements may have used any of our builds. Put on one zero, their energies agreed within 0.13 meV per atom in nine of ten, but about one magnetic run in fifty ended in another state."}, "notes": ["The moments are spins alone, and a site's is that within a sphere whose radius is about 0.4 of its atom's shortest bond.", "r²SCAN can give a metal moments that are too large, or that the real one lacks, and can choose the wrong order."], "caution": "Some of these results are doubtful; see the notes after them.", "structure": {"cell": {"a": 2.886, "c": 7.928}, "sites": [["Ti", "1a", 0, 0, 0], ["Pd", "1b", 0.5, 0.5, 0.2201], ["Ag", "1a", 0, 0, 0.4762], ["Ag", "1b", 0.5, 0.5, 0.7374]], "relaxed_in": "r²SCAN", "starting_structure": "a calculated one from the Alexandria database"}, "values": {"magnetic_order": "antiferromagnetic", "kind_of_order_is_decided_in_this_method": false, "net_moment_μB_per_formula_unit": 0.0, "site_moments_μB": {"Ti": [0.69, -0.69]}, "list_of_orders": [{"order": "the ground state's order (spins opposed in none of the Ti–Ti pairs at 2.89 Å and all at 7.93 Å)", "energy_meV_per_magnetic_atom": -2.1}, {"order": "spins opposed in none of the Ti–Ti pairs at 2.89 Å and half at 7.93 Å", "energy_meV_per_magnetic_atom": -1.5}, {"order": "parallel spins", "energy_meV_per_magnetic_atom": 0}, {"order": "spins opposed in 1/4 of the Ti–Ti pairs at 2.89 Å and all at 7.93 Å", "energy_meV_per_magnetic_atom": 8.4}]}, "ground_state": {"method": "r²SCAN", "program": "dft", "energy_above_hull_meV_per_atom": 95}, "notes_on_the_results": {"notes": ["By their coarse meshes of k-points, the list's energies can be several meV off.", "The magnetic order is undecided, since the lowest states are too close to rank with confidence. One of them has a net moment of 0.9 μB per formula unit, and the values are for another. Spins are parallel out to 6.45 Å, and opposed in all of the Ti–Ti pairs at 7.93 Å and in none at 8.16 Å. The spins form alternating (001) layers, 7.9 Å apart.", "This is the lowest state found from 11 collinear starts. The list's distances and energies, per Ti, are from rougher runs with fewer k-points, on the structure relaxed from parallel spins. With the full k-points, and relaxed only where that promised a gain, this state lies 2.0 meV per Ti below parallel spins. Relaxing this order promised next to no gain, so its structure is the one to which the parallel start relaxed. The list leaves out further states, from +9.0 up."]}}